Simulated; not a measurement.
{"formula": "Nb4AlC3", "space_group": "P6_3/mmc", "property": "Raman spectrum", "method": {"name": "harmonic modes at Γ, from force constants by perturbation theory in r²SCAN", "program": "The DFT code, with our own scripts for the modes and their symmetries", "known_error": "In our tests on 8 metals, half of 23 measured Raman lines were met within 2.1%, but three were 13 to 15% off."}, "notes": ["Only a few kinds of bond are examined in naming a mode's motion, so it may also stretch others.", "The lines' areas aren't calculated.", "The k-points can move a metal's low modes far: in our tests a denser mesh raised one by half in one metal, and made a large imaginary one real in another."], "caution": "Some of these results are doubtful; see the notes after them.", "values": {"lines_allowed_by_symmetry": 10, "strongest_line_cm-1": null, "strongest_line_percent_of_area": null, "strongest_line_efficiency_1e-9_per_cm_per_sr": null, "total_efficiency_1e-9_per_cm_per_sr": null, "lines": [{"frequency_cm-1": 84, "symmetry": "E2g", "kinetic_energy_and_motion": "Nb 81%"}, {"frequency_cm-1": 109, "symmetry": "E1g", "kinetic_energy_and_motion": "Nb 95%"}, {"frequency_cm-1": 161, "symmetry": "E2g", "kinetic_energy_and_motion": "Nb 60%, Al 40%"}, {"frequency_cm-1": 174, "symmetry": "A1g", "kinetic_energy_and_motion": "Nb 95%"}, {"frequency_cm-1": 177, "symmetry": "E1g", "kinetic_energy_and_motion": "Nb 100%"}, {"frequency_cm-1": 185, "symmetry": "E2g", "kinetic_energy_and_motion": "Nb 54%, Al 46%"}, {"frequency_cm-1": 296, "symmetry": "A1g", "kinetic_energy_and_motion": "Nb 100%"}, {"frequency_cm-1": 614, "symmetry": "E2g", "kinetic_energy_and_motion": "C 95%; stretches Nb–C"}, {"frequency_cm-1": 616, "symmetry": "E1g", "kinetic_energy_and_motion": "C 95%; stretches Nb–C"}, {"frequency_cm-1": 629, "symmetry": "A1g", "kinetic_energy_and_motion": "C 95%; stretches Nb–C"}], "optical_modes_by_where_symmetry_allows_them": {"Raman": "3A1g + 3E1g + 4E2g", "infrared": "4A2u + 4E1u", "neither Raman nor infrared": "4B1g + 4B2u + 4E2u"}}, "structure": {"cell": {"a": 3.142, "c": 24.278}, "sites": [["Nb", "4e", 0, 0, 0.157], ["Nb", "4f", "1/3", "2/3", 0.0551], ["Al", "2c", "1/3", "2/3", 0.25], ["C", "2a", 0, 0, 0], ["C", "4f", "1/3", "2/3", 0.6083]], "relaxed_in": "r²SCAN", "starting_structure": "a calculated one from the Materials Project"}, "ground_state": {"method": "r²SCAN", "program": "dft", "energy_above_hull_meV_per_atom": 10, "magnetic_order": "none"}, "notes_on_the_results": {"notes": ["In r²SCAN the crystal has no gap, so any laser would be in resonance.", "A separate calculation of its harmonic spectrum, by frozen waves, found no imaginary mode at its own wavevectors."]}, "run_times": {"this_property": ["r²SCAN DFPT Γ-point phonons with their ground state (16 atoms, 512 k-points): 8.2 min on 16 vCPUs (AMD EPYC)."]}}